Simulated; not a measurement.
{"formula": "BaAg(SeO3)2", "space_group": "C2/c", "property": "relaxed structure and formation energy", "method": {"name": "r²SCAN", "program": "dft", "known_error": "On oxides and halides in our tests, it missed measured formation enthalpies by 0.07 eV per atom and volumes by 1% on average. Its competing phases and elements may have used any of our builds. Put on one zero, their energies agreed within 0.13 meV per atom in nine of ten, but about one magnetic run in fifty ended in another state."}, "notes": ["A learned potential took the relaxation's first steps, and DFT finished it. No distortion of lower symmetry was looked for, except any that an order of spins or orbitals brings, so the crystal may be unstable against one.", "The hull is built from a list of measured and predicted phases of these elements, in the same method. Most of those were relaxed by a learned potential and then loosely by DFT, which in a few left the potential's cell as it was.", "In our tests the cohesive energies of 22 transition metals missed by 0.4 eV per atom on average, and a compound carries its elements' errors in proportion.", "A label such as O1 counts that element's sites, in the structure's order.", "The formation energy is relative to fcc Ag, bcc Ba, trigonal Se and O₂ molecules.", "Our list of phases has no other structure of this formula, so none was compared.", "r²SCAN can choose the wrong magnetic order, or give one to a crystal that really has none."], "caution": "Some of these results are doubtful; see the notes after them.", "values": {"formation_energy_eV_per_atom": -1.262, "energy_above_hull_meV_per_atom": 105, "cohesive_energy_eV_per_atom": 3.96, "band_gap_eV": 0.47, "gap_is_direct": false, "least_direct_gap_eV": 0.54, "density_g_per_cm3": 5.27, "volume_Å3_per_atom": 15.71, "magnetic_order": "antiferromagnetic", "kind_of_order_is_decided_in_this_method": true, "net_moment_μB_per_formula_unit": 0.0, "dimensions_of_bonding": 3, "is_polar": false, "nearest_neighbours_Å": {"Se–O": 1.67, "Ag–O": 2.13, "Ba–O": 2.79}, "neighbours": {"Ag": "6 O (2 at 2.13, 2 at 2.44 and 2 at 2.69 Å, the nearest two 172° apart)", "Ba": "10 O at 2.79 to 3.10 Å", "Se": "3 O (1 at 1.67, 1 at 1.71 and 1 at 1.75 Å) [SeO₃ trigonal pyramid]", "O1": "1 Se at 1.75 Å, 2 Ag at 2.13 and 2.69 Å and 1 Ba at 2.94 Å", "O2": "1 Se at 1.67 Å and 2 Ba at 2.79 and 2.92 Å", "O3": "1 Se at 1.71 Å, 1 Ag at 2.44 Å (Se–O–Ag 113°) and 2 Ba at 2.83 and 3.10 Å"}, "shortest_distances_of_other_pairs_Å": {"Ag–Ag": 3.85}, "lowest_mixture_of_other_formulas": [{"formula": "BaSe2O5", "space_group": "P2_1/c", "share_of_atoms": 0.4, "formation_energy_eV_per_atom": -1.591, "structure_is_from": "the Materials Project"}, {"formula": "Ag2SeO3", "space_group": "P2_1/c", "share_of_atoms": 0.3, "formation_energy_eV_per_atom": -0.561, "structure_is_from": "the Materials Project"}, {"formula": "BaSeO4", "space_group": "Pnma", "share_of_atoms": 0.3, "formation_energy_eV_per_atom": -1.875, "structure_is_from": "the Materials Project"}], "energy_above_that_mixture_meV_per_atom": 105}, "structure": {"cell": {"a": 9.138, "b": 10.945, "c": 6.589, "beta": 107.51}, "sites": [["Ag", "4e", 0, 0.0914, 0.25], ["Ba", "4e", 0, 0.6719, 0.25], ["Se", "8f", 0.1999, 0.3675, 0.3335], ["O", "8f", 0.102, 0.1043, 0.5852], ["O", "8f", 0.141, 0.4682, 0.1362], ["O", "8f", 0.1897, 0.2335, 0.1951]], "relaxed_in": "r²SCAN", "before_relaxation": {"source": "a calculated one from the Alexandria database", "space_group": "C2/c", "cell": {"a": 9.424, "b": 11.087, "c": 6.72, "beta": 108.37}, "sites": [["Ag", "4e", 0, 0.0932, 0.25], ["Ba", "4e", 0, 0.6726, 0.25], ["Se", "8f", 0.2016, 0.3687, 0.3352], ["O", "8f", 0.1019, 0.1031, 0.5847], ["O", "8f", 0.1376, 0.4687, 0.1366], ["O", "8f", 0.1923, 0.2341, 0.1977]]}}, "notes_on_the_results": {"notes": ["Through its 6 O, Ag shares edges with 2 Ag and 3 Ba, and corners with 2 Ba and 6 Se. Through its 10 O, Ba shares edges with 3 Ag, 4 Ba and 4 Se, and corners with 2 Ag and 2 Se. Through its 3 O, Se shares edges with 2 Ba, and corners with 3 Ag and 1 Ba.", "The band gap is indirect, from a point near k = (0.04, 1, −0.26) to a point near k = (0.42, 0, 0.23). The least direct gap lies at a point near k = (0.06, 1, −0.21). Here k is in the reciprocal axes of the conventional cell.", "Without a U, the gap in r²SCAN of a compound with moments on an open d shell can be several times too narrow."]}, "run_times": {"relaxation_and_ground_state": ["The learned potential PET-MAD, first guess at the structure, which DFT may not use (20 atoms): 18 s on 4 vCPUs (AMD EPYC).", "r²SCAN single point (20 atoms, 36 k-points, spin-polarised): 23 s on 4 vCPUs (AMD EPYC).", "r²SCAN single point, 14 runs: from 7 s (20 atoms, 96 k-points, light settings) to 45 s (40 atoms, 48 k-points, spin-polarised, light settings) on 16 vCPUs, summing to 5.9 min.", "r²SCAN relaxation, 2 runs (20 atoms, spin-polarised): 34 s (60 k-points, 7 steps) and 44 s (147 k-points, 8 steps) on 16 vCPUs (AMD EPYC).", "r²SCAN single point with band energies, 2 runs (20 atoms, 144 k-points, spin-polarised): 43 s (bands at 31 k-points) and 59 s (bands at 131 k-points) on 16 vCPUs (AMD EPYC).", "Together these used 2.4 vCPU-hours."]}}